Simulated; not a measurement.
{"formula": "CuAs2O4", "space_group": "P4_2/mbc", "property": "relaxed structure and ground state", "method": {"name": "vdW-DF3-opt2", "program": "VASP 6.6.1", "in_general": "The crystal is relaxed with density functional theory in VASP, a plane-wave PAW code, using vdW-DF3-opt2, a nonlocal van der Waals functional, with spin. DFT starts from a learned potential's guess (PET-MAD or PET-OMat) where that lies near the starting structure, and from the starting structure too where the guess goes far. A few collinear magnetic orders are tried wherever a moment survives, and the relaxation keeps the starting symmetry unless such an order lowers it. All this is at 0 K, for perfectly ordered crystals, without zero-point energy, spin–orbit coupling or a Hubbard U. VASP gives the energies, forces and stresses, and our own optimiser moves the atoms and the cell, with the stress corrected for the finite cutoff."}, "caution": "Some of these results are doubtful; see the notes after them.", "values": {"volume_Å3_per_atom": 14.94, "density_g_per_cm3": 4.4, "formation_energy_eV_per_atom": -1.104, "band_gap_eV": 0.68, "least_direct_gap_eV": 1.1, "magnetic_order": "ferromagnetic", "net_spin_moment_μB_per_formula_unit": 1.0, "largest_atomic_spin_moment_μB": 0.62}, "structure": {"cell": {"a": 8.649, "c": 5.592}, "sites": [["Cu", "4d", 0, 0.5, 0.25], ["As", "8h", 0.1586, 0.2015, 0], ["O", "8g", 0.2021, 0.7021, 0.25], ["O", "8h", 0.1262, 0.4059, 0]], "relaxed_in": "vdW-DF3-opt2", "starting_structure": "a measured one from the Crystallography Open Database", "before_relaxation": {"space_group": "P4_2/mbc", "cell": {"a": 8.592, "c": 5.573}, "sites": [["Cu", "4d", 0, 0.5, 0.25], ["As", "8h", 0.1613, 0.2008, 0], ["O", "8g", 0.2034, 0.7034, 0.25], ["O", "8h", 0.1246, 0.4029, 0]]}}, "measured": ["Measured at an unlisted temperature: a = 8.592 Å and c = 5.573 Å (Pertlik, Mineralogy and Petrology, 1975; COD 9009582). The relaxed volume is 1.7% larger. In the measured cell, the relaxed fractional coordinates put every atom within 0.03 Å of its measured place."], "notes_on_the_results": {"notes": ["Relaxed CuAs₂O₄: space group P4_2/mbc, 28 atoms in the primitive cell, 14.94 Å³ per atom, 4.40 g/cm³", "Neighbours: Cu has 6 O (4 at 1.95 and 2 at 2.47 Å) [CuO₆ octahedron, uneven bonds, angles 84 to 96°]. As has 3 O (1 at 1.79 and 2 at 1.85 Å) [AsO₃ trigonal pyramid]. O1 has 2 As at 1.85 Å (125° apart) and 1 Cu at 2.47 Å. O2 has 1 As at 1.79 Å and 2 Cu at 1.95 Å. The shortest Cu–Cu distance is 2.80 Å.", "Formation energy: −1.104 eV per atom, from fcc Cu (space group Fm-3m), grey As (space group R-3m) and O₂ molecules.", "Magnetism: undecided, since the lowest states are too close to rank with confidence. One has opposed spins and no net moment, and the results here are for another, which is ferromagnetic, with a net moment of 1.00 μB per formula unit (μ₀M = 0.111 T). The moments within atomic spheres, whose radii are about 0.4 of each atom's shortest bond and so grow with it, are Cu 0.62, O2 0.15 μB.", "No state is clearly lower than this one, of those found from 11 collinear starts. On the structure relaxed from parallel spins, rougher runs with fewer k-points give the states these energies in meV per Cu, by the share of Cu–Cu pairs that are opposed: half at 2.80 Å and half at 6.12 Å, −1.4; parallel, 0; half at 2.80 Å and none at 6.12 Å, +0.9; half at 2.80 Å and all at 6.12 Å, +1.1; all at 2.80 Å and all at 6.12 Å, +7.8. With each relaxed and with the full k-points, the best other state lies 0.8 meV per Cu lower. That is within these runs' error, and here parallel spins are shown. The gap depends on the order: in vdW-DF3-opt2 and on the same k-points, the other state, with opposed spins and no net moment, has a gap that is 0.19 eV wider. The list leaves out further states, from +3.7 up.", "Band gap (vdW-DF3-opt2): 0.68 eV, from the top of the valence bands at M in the majority spin to the bottom of the conduction bands at a point near k = (0.5, 0.5, 0.47) in the other. The least direct gap within one spin is 1.10 eV, at a point near k = (0, 0, 0.33). Here k is in the reciprocal axes of the conventional cell."]}, "run_times": {"this_calculation": ["VASP, vdW-DF3-opt2 single point, 15 runs: from 71 s (28 atoms, 24 k-points, light settings) to 12 min (56 atoms, 12 k-points, spin-polarised, light settings) on 32 vCPUs, summing to 75 min.", "The learned potential PET-OMat, finite-difference Hessian to precondition DFT's relaxation, 8 runs: from 8 s (28 atoms) to 17 s (56 atoms) on 4 vCPUs (AMD EPYC), summing to 89 s.", "VASP, vdW-DF3-opt2 relaxation, 8 runs (spin-polarised): from 10 min (28 atoms, 54 k-points, 3 steps) to 85 min (56 atoms, 3×3×3 k-mesh, 8 steps) on 32 vCPUs, summing to 5.0 h.", "VASP, vdW-DF3-opt2 single point with band energies (28 atoms, 64 k-points, bands at 111 k-points, spin-polarised): 18 min on 32 vCPUs (AMD EPYC).", "Together these used 211 vCPU-hours."]}}